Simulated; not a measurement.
{"formula": "C18H38FeN14Ni", "space_group": "P-1", "property": "refractive index and optical absorption", "method": {"name": "r²SCAN+rVV10 by independent particles, moved to HSE06's gap, without excitons, local fields, phonons or spin–orbit coupling", "program": "dft", "known_error": "In our test on pyrite, in which so large a shift was set by d levels, this method put the edge of absorption over 1 eV too high."}, "notes": ["In a magnet one shift for all transitions is crude, and those within an ion's own shell, which colour many such crystals, are missing.", "HSE06 can open a false gap in a magnetic chalcogenide, pnictide or intermetallic compound of V, Cr, Fe, Co or Ni that is really a metal, or make a real gap far too wide: in one of our tests three times the measured one.", "The onsets share the error of HSE06's gap. In our tests on 44 magnetic insulators of 3d metals, HSE06 missed the measured gap, mostly an edge of absorption, by 0.7 eV on average, and was usually too wide.", "Coordinates of k are in the reciprocal axes of the conventional cell.", "The remaining notes are on the crystal's structure and ground state.", "Without a U, the gap in r²SCAN+rVV10 of a compound with moments on an open d shell can be several times too narrow.", "r²SCAN+rVV10 can choose the wrong magnetic order, or give one to a crystal that really has none."], "caution": "Some of these results are doubtful; see the notes after them.", "structure": {"cell": {"a": 8.593, "b": 8.748, "c": 9.27, "alpha": 91.85, "beta": 100.11, "gamma": 119.96}, "sites": [["Ni", "1a", 0, 0, 0], ["Fe", "1g", 0, 0.5, 0.5], ["C", "2i", 0.1289, 0.4341, 0.6446], ["C", "2i", 0.1567, 0.7402, 0.5824], ["C", "2i", 0.1553, 0.5198, 0.3731], ["C", "2i", 0.159, 0.7733, 0.0361], ["C", "2i", 0.225, 0.1267, 0.3162], ["C", "2i", 0.2576, 0.906, 0.1778], ["C", "2i", 0.3827, 0.1691, 0.957], ["C", "2i", 0.3898, 0.2142, 0.1184], ["C", "2i", 0.4092, 0.2214, 0.4278], ["N", "2i", 0.0281, 0.2566, 0.011], ["N", "2i", 0.1932, 0.0874, 0.867], ["N", "2i", 0.2097, 0.3917, 0.7338], ["N", "2i", 0.2379, 0.0656, 0.1708], ["N", "2i", 0.2535, 0.8898, 0.6355], ["N", "2i", 0.2501, 0.5288, 0.2926], ["N", "2i", 0.3835, 0.2368, 0.5803], ["H", "2i", 0.0919, 0.3382, 0.1102], ["H", "2i", 0.1031, 0.3252, 0.9368], ["H", "2i", 0.1256, 0.0098, 0.3581], ["H", "2i", 0.158, 0.651, 0.0598], ["H", "2i", 0.1736, -0.0082, 0.7879], ["H", "2i", 0.1831, 0.1832, 0.8125], ["H", "2i", 0.1725, 0.2172, 0.3009], ["H", "2i", 0.1948, 0.8381, 0.2669], ["H", "2i", 0.2288, 0.8189, 0.9451], ["H", "2i", 0.3019, 0.289, 0.5932], ["H", "2i", 0.3285, 0.1097, 0.6137], ["H", "2i", 0.3749, 0.3304, 0.1333], ["H", "2i", 0.4032, 0.9456, 0.2074], ["H", "2i", 0.4311, 0.0763, 0.9459], ["H", "2i", 0.4782, 0.2912, 0.9177], ["H", "2i", 0.4821, 0.1489, 0.4277], ["H", "2i", 0.4994, 0.3552, 0.4041], ["H", "2i", 0.5142, 0.3226, 0.6486], ["H", "2i", 0.4753, 0.7509, 0.815]], "relaxed_in": "r²SCAN+rVV10", "starting_structure": "a measured one from the Crystallography Open Database"}, "values": {"refractive_index_at_long_wavelengths": 1.66, "electronic_permittivity": 2.77, "refractive_index_at_589_nm": 1.68, "refractive_index_at_589_nm_by_polarisation": {"at 35° from c": 1.68, "at 40° from a": 1.68, "at 31° from b": 1.69}, "birefringence_at_long_wavelengths": 0.014, "birefringence_at_589_nm": 0.015, "abbe_number": 54, "onset_of_direct_absorption_at_1_per_μm_eV": 6.6, "onset_above_band_gap_eV": 1.36, "onset_of_direct_absorption_at_10_per_μm_eV": 6.92, "direct_absorption_at_589_nm_per_μm": 0, "efficiency_of_an_ideal_solar_cell_0.5_μm_thick_by_direct_absorption_percent": 0.0}, "ground_state": {"method": "r²SCAN+rVV10", "program": "dft", "energy_above_hull_meV_per_atom": 139, "magnetic_order": "ferromagnetic", "kind_of_order_is_decided_in_this_method": false}, "notes_on_the_results": {"notes": ["The shift to HSE06's gap, of 1.89 eV, is probably set by d or f levels. It would then be false for the other transitions, and this spectrum far from the real one.", "Every transition is moved up by 1.89 eV, which makes the least direct gap 5.35 eV, as in HSE06. The band gap in HSE06 is 5.24 eV, and without a phonon or the flip of a spin nothing is absorbed between the two.", "The transition across r²SCAN+rVV10's least direct gap, at the zone-boundary point k = (−0.5, 0.5, 0.5), is forbidden or nearly so: its Kane energy 2|p|²/m is under 0.01 eV. The first transition at that point whose mean Kane energy is 1 eV or more lies 1.67 eV higher.", "Direct absorption that is under 1 per μm, but can still matter in a thick piece, begins at the least direct gap of 5.35 eV.", "Some polarisation reaches 1 per μm at 5.35 eV, but from 5.41 to 6.28 eV none does, and only at 6.71 eV do they all. The first polarisation lies at 48° from a and the last at 39° from b, 56° apart. In between, the strongest absorption falls back to 0.00 per μm, at 6.16 eV.", "Up to 12 eV, the mean ε₂, smoothed by 0.1 eV, has peaks of 3.0 at 7.4 eV, 2.3 at 9.0 eV and 3.3 at 10.0 eV.", "A weaker band lies below the main absorption, and the onset at 1 per μm may be either's.", "If this gap lies between the filled and the empty d levels of Fe, HSE06 may overstate it, since in pyrite it sets such levels over 1 eV farther apart than GW does (Zhang and Jiang, 2021, Front. Chem. 9, 747972). The onsets would then be too high, and the index too low.", "The remaining notes are on the crystal's structure and ground state.", "The magnetic order is undecided, since the lowest states are too close to rank with confidence. The spins lie 8.6 Å or more apart and hardly couple, so they would be paramagnetic at all but the lowest temperatures.", "The gap depends on the order: in r²SCAN+rVV10 and on the same k-points, another state, with opposed spins and no net moment, has a gap that is 0.05 eV wider."]}, "run_times": {"this_property": ["HSE06 single point with band energies (72 atoms, 18 k-points, bands at 7 k-points, spin-polarised): 85 s on 32 vCPUs (Intel Xeon).", "r²SCAN+rVV10 single point with independent-particle optics (72 atoms, 80 k-points, 274 bands, k·p interpolation between the k-points, spin-polarised): 2.1 min on 16 vCPUs (AMD EPYC).", "r²SCAN+rVV10 single point with independent-particle optics (72 atoms, 80 k-points, 1 k-point for the optics, 106 empty bands, spin-polarised): 3.8 min on 16 vCPUs (Intel Xeon).", "Together these used 2.3 vCPU-hours."]}}